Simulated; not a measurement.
{"formula": "WFeIr2", "space_group": "Pmmm", "property": "plasma frequency and Fermi velocity", "method": {"name": "r²SCAN", "program": "The DFT code and BoltzTraP2 26.3.1", "known_error": "In our tests on 28 metals, its plasma frequencies missed the measured ones by 13% in the median and were mostly too high, most of all in the magnets Fe and FeSn, at 1.7 and 2.6 times the measured."}, "notes": ["BoltzTraP2 interpolated the bands from 567 irreducible k-points. The sums over the Fermi surface are at 300 K, without spin–orbit coupling. The plasma frequency is Drude's, unscreened. All electrons are taken to have one mean free path λ, which isn't calculated. Correlations that make electrons heavier are left out.", "These are the figures of the magnetic order that is given, and can change much with that order.", "The remaining notes are on the crystal's structure and ground state.", "r²SCAN puts the magnetic metals Cr, Fe and Co too low in energy beside many of their compounds, so one that has been made can seem unstable, most of all where that element is among its competing phases.", "r²SCAN can give a metal moments that are too large, or that the real one lacks, and can choose the wrong order."], "structure": {"cell": {"a": 2.753, "b": 3.744, "c": 5.473}, "sites": [["W", "1a", 0, 0, 0], ["Fe", "1c", 0, 0, 0.5], ["Ir", "2t", 0.5, 0.5, 0.2568]], "relaxed_in": "r²SCAN", "starting_structure": "a calculated one from the Alexandria database"}, "values": {"plasma_frequency_eV": 6.15, "rms_fermi_velocity_1e5_m_per_s": 5.92, "resistivity_times_mean_free_path_1e-16_ohm_m2": 8.35, "lowest_plasma_frequency_eV": 5.01, "highest_plasma_frequency_eV": 7.42, "resistivity_times_mean_free_path_along_best_axis_1e-16_ohm_m2": 5.85, "resistivity_times_mean_free_path_along_worst_axis_1e-16_ohm_m2": 11.4, "spin_polarisation_of_current_percent": 10}, "ground_state": {"method": "r²SCAN", "program": "dft", "energy_above_hull_meV_per_atom": 55, "magnetic_order": "ferromagnetic"}, "notes_on_the_results": {"notes": ["The plasma frequency is 7.42 eV along a, 5.77 along b and 5.01 along c, with a root mean square of 6.15.", "The resistivity times λ is 5.85 × 10⁻¹⁶ Ω m² along a, 9.96 along b and 11.4 along c, with a harmonic mean of 8.35.", "The mean plasma frequency is 4.57 eV for the majority spin and 4.12 eV for the minority spin, which add in squares. In these sums the two spins have 0.22 and 0.36 states per eV and atom, with root-mean-square velocities of 7.19 and 5.01 × 10⁵ m/s. With one relaxation time, the current's spin polarisation is 10%, in favour of the majority spin."]}, "run_times": {"this_property": ["r²SCAN single point with band energies, 3 runs (4 atoms, 3,744 k-points, spin-polarised): from 8 s (bands at 320 k-points) to 30 s (bands at 567 k-points) on 16 vCPUs, summing to 49 s.", "BoltzTraP2, band interpolation and Boltzmann transport, 2 runs (4 atoms): 30 s (10 bands, 230 irreducible k-points) and 46 s (13 bands, 567 irreducible k-points) on 4 vCPUs (AMD EPYC).", "Together these used 18 vCPU-minutes."]}}